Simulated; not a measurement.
{"formula": "Sr4Pt2Cu", "space_group": "R-3m", "property": "electric field gradients and quadrupole couplings", "method": {"name": "r²SCAN", "program": "dft", "known_error": "These runs use's own PAW data, which differ from the ground state's."}, "notes": ["The gradients are for atoms at rest. Vzz is the tensor's principal value of largest size. A coupling is the size of eQVzz/h, for the isotope's tabulated quadrupole moment Q (Stone, IAEA, INDC(NDS)-0833, 2021). A site's number counts its element's sites in the structure's order.", "Spin–orbit coupling is left out, which can move the gradients at and beside Pt. In our tests it moved some heavy elements' by next to nothing, and Bi's in Bi₂Se₃ by over half.", "We haven't compared a gradient at Pt with measurement, so the known error doesn't cover it."], "caution": "Some of these results are doubtful; see the notes after them.", "structure": {"cell": {"a": 5.199, "c": 25.532}, "sites": [["Sr", "6c", 0, 0, 0.1253], ["Sr", "6c", 0, 0, 0.3755], ["Pt", "6c", 0, 0, 0.2506], ["Cu", "3a", 0, 0, 0]], "relaxed_in": "r²SCAN", "starting_structure": "a guess, made by putting other elements into a known structure and scaling its cell"}, "values": {"sites": {"Sr1": {"Vzz_1e21_V_per_m2": -2.41, "asymmetry": 0.0, "isotope": "87Sr", "quadrupole_coupling_size_MHz": 17.8, "highest_NQR_line_MHz": 2.97}, "Sr2": {"Vzz_1e21_V_per_m2": 2.3, "asymmetry": 0.0, "isotope": "87Sr", "quadrupole_coupling_size_MHz": 17.0, "highest_NQR_line_MHz": 2.83}, "Pt": {"Vzz_1e21_V_per_m2": -1.87, "asymmetry": 0.0, "Vzz_axis": "along c (towards a neighbouring Sr)"}, "Cu": {"Vzz_1e21_V_per_m2": -0.2, "asymmetry": 0.0, "isotope": "63Cu", "quadrupole_coupling_size_MHz": 1.04, "highest_NQR_line_MHz": 0.519}}}, "ground_state": {"method": "r²SCAN", "program": "dft", "energy_above_hull_meV_per_atom": 92, "magnetic_order": "none"}, "notes_on_the_results": {"notes": ["By Löwdin's projections in the DFT code, Pt's d orbitals hold 9.21 electrons, and dxy + dx²−y² − (dxz + dyz)/2 − dz² is 0.00, with z along the axis of Vzz. These counts move charge from anions to cations, so they compare only between sites with like neighbours, and to about 0.03 electron. A positive imbalance makes Vzz more positive, but uneven p orbitals, which aren't counted, often outweigh it.", "The gradient at Pt is what is left of large parts that cancel.", "At Sr1, Sr2 and Cu, a coarser mesh of k-points may change the gradient by up to a quarter, or by 0.04 × 10²¹ V/m² where it is small."]}, "run_times": {"this_property": ["r²SCAN single point with electric field gradients (7 atoms, 2,048 k-points): 96 s on 4 vCPUs (Intel Xeon).", "r²SCAN single point with electric field gradients on a coarser k-mesh as a check (7 atoms, 864 k-points): 34 s on 4 vCPUs (Intel Xeon).", "r²SCAN single point (7 atoms, 500 k-points): 21 s on 4 vCPUs (AMD EPYC).", "Together these used 10 vCPU-minutes."]}}